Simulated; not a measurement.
{"layers_of": "H", "formula": "H", "series": "Only the coverage changes.", "face": "CoAl(110)", "about": "Part of a network of reactions for the thermal atomic layer deposition of CoAl on itself. The slab was cut from the crystal at rev-vdW-DF2's lattice (a = 2.839 Å), and is 6.2 Å thick, with its lowest 50% of atoms held and Al and Co outermost. It's the face that NiAl and RhAl have lowest in rev-vdW-DF2, and its surface energy is 5% above that of CoAl's own lowest, (210), at the middle of the film's range of chemical potentials. In rev-vdW-DF2's tests of this slab with Cl, CO and an adatom, a finer k-mesh than the energies' moved an energy of adsorption by up to 0.02 eV (0.8%), a wider cell (where the site was the same) by 0.006 eV (0.3%), and more held layers by 0.04 eV (1.9%), where the percentages are of those energies' mean size. The clean slab has no moment in rev-vdW-DF2, but r²SCAN+rVV10 has a magnetic state that is 41 meV an atom lower, which isn't used.", "method": "Plane-wave PAW DFT in our DFT code. rev-vdW-DF2 made the structures and vibrations, from starts that learned potentials proposed, and r²SCAN+rVV10, optB88-vdW and RPBE are single points on those structures. optB88-vdW is close kin to rev-vdW-DF2, so their agreement shows little. RPBE has no dispersion, so it binds large fragments too weakly, to the slab and to each other. A star marks what is adsorbed. Energies are electronic, with no zero-point energy unless they say so. PET-MAD ran with D3 dispersion. The slab is Al32Co32, with its lowest 32 atoms held, in a cell of 0.91 nm² by 22.5 Å, with a dipole correction. Its k-mesh is 2×2 shifted for structures and 3×3 shifted for energies, which are extrapolated from a Gaussian smearing of 0.2 eV. Each energy had a search for lower electronic states. rev-vdW-DF2's also tested for a magnet, and the other methods have spin only where it found one. Each layer is the lowest that was found with every copy whole and touching the slab, and with no atom of the slab over about 1.8 Å from its site. It has to repeat with the cell, so an order that doesn't fit is missed. Copies may not come within bonding distance, of about 1.25 single bonds, except by metal, Si or B atoms, or as bare P. Nothing here tests a layer against breaking up, or against a compound of the film.", "known_errors": ["Against 9 binding energies of H, O and small molecules on Ru, Rh and Ir, derived from measurements, the mean absolute error was 0.33 eV (29% of the mean size) in rev-vdW-DF2, 0.49 (43%) in r²SCAN+rVV10, 0.33 (29%) in optB88-vdW and 0.29 (25%) in RPBE. In rev-vdW-DF2, all of them were too strong. RPBE's error is mostly that of NH₃ and two alkanes, which it binds too weakly or not at all. In rev-vdW-DF2, 7 differences between them of over 0.2 eV (0.61 on average) were 25% off, and 100% had the right sign. So rev-vdW-DF2 missed our pass mark (0.2 eV and 25%, with differences under 50% off and 85% right in sign). Trends between faces are barely tested. No measured case had a halogen, a precursor or a large ligand, or was on Mo or a compound.", "Against the 7 densest layers seen in vacuum on Ru and Rh, the mean absolute error was 0.10 of a layer (17% of the mean size) in rev-vdW-DF2, 0.14 (23%) in r²SCAN+rVV10, 0.10 (17%) in optB88-vdW and 0.08 (14%) in RPBE. Ours end where one more molecule binds by under 30 kT, partly at assumed temperatures, and Cl's and Br's were 56% and 31% too dense in rev-vdW-DF2, though slow sticking may limit the measured ones. Against 2 measured falls of binding with coverage on Ru, the mean absolute error was 0.18 eV (41% of the mean size) in rev-vdW-DF2, 0.15 (34%) in r²SCAN+rVV10, 0.18 (40%) in optB88-vdW and 0.07 (16%) in RPBE. So rev-vdW-DF2 met our pass mark (20% in the layers, and 0.2 eV and 50% in the falls). No measured case was of a large ligand, or on Mo or a compound.", "For 42 random fragments and faces, a search twice as long from another seed differed by 0.010 eV a copy on average over 216 counts (4% of their mean change with coverage), and 0.24 at worst, where no atom of the slab had moved by over 0.8 Å. Where one had, it was 0.037 eV a copy on average over 69 counts (11% of their mean change with coverage), and 0.23 at worst.", "In 54 random cases with no spin in the narrower cells, VASP's r²SCAN+rVV10 gave the changes in a copy's mean energy with coverage within 0.011 eV of this program's on average (2.4% of their mean size), and 0.05 eV at worst."], "search": "At each count the learned potential PET-MAD began 64 to 128 relaxations, of ordered and random arrangements and of changes to the lowest. Another learned potential also ranked the lowest, with short anneals. DFT relaxed up to 4 of each count, and a lower one may exist.", "reaction": "½ H2(g) → H*", "how_to_read": "A further copy's energy is the mean for those added since the row before. Structures have z from the clean slab's highest atom. Only the last listed copy vibrates, with everything else still, and it needn't be a typical one.", "clean_face_in_rev-vdW-DF2": {"sides_Å": [[9.83, 0.0], [-3.28, 9.27]], "repeats_of_its_smallest_cell": 8, "work_function_eV": 5.0, "highest_atoms_Å": "Al 4.92 6.95 -2.12; Al 0.00 6.95 -2.12; Al 3.28 4.64 -2.12; Al 6.56 2.32 -2.12; Al -1.64 4.64 -2.12; Al 1.64 2.32 -2.12; Al 1.64 9.27 -2.12; Al -3.28 9.27 -2.12; Co 5.74 4.64 -2.14; Co 0.82 4.64 -2.14; Co 4.10 2.32 -2.14; Co 4.10 9.27 -2.14; Co -0.82 2.32 -2.14; Co -0.82 9.27 -2.14; Co 2.46 6.95 -2.14; Co -2.46 6.95 -2.14; Al 6.56 5.80 0.00; Al 1.64 5.79 0.00; Al 4.92 3.48 0.00; Al 8.19 1.16 0.00; Al 0.00 3.48 0.00; Al 3.28 1.16 0.00; Al 3.28 8.11 0.00; Al -1.64 8.11 0.00; Co 4.10 5.80 -0.20; Co -0.82 5.80 -0.20; Co 2.46 3.48 -0.20; Co 5.74 1.16 -0.20; Co 7.37 3.48 -0.20; Co 0.82 1.16 -0.20; Co 0.82 8.11 -0.20; Co 5.73 8.11 -0.20"}, "layers": [{"copies": 1, "per_nm²": 1.1, "each_further_copy_eV": {"rev-vdW-DF2": -0.74, "r²SCAN+rVV10": -0.85, "optB88-vdW": -0.68, "RPBE": -0.6, "range": "0.25 eV, 35% of their mean size (0.17 eV without RPBE)", "signs": "agree"}, "in_rev-vdW-DF2": {"copies_by_their_bonds": {"H to 2 Co": 1}, "bonds_to_the_slab_Å": {"H–Co": "1.69"}, "mean_bader_charge_e": -0.42, "work_function_eV": 4.99, "largest_move_of_a_slab_atom_Å": 0.07, "the_last_copy's_wavenumbers_cm-1": "272 1079 1131", "structure_Å": "H -0.13 7.05 0.83"}}, {"copies": 4, "per_nm²": 4.4, "each_further_copy_eV": {"rev-vdW-DF2": -0.73, "r²SCAN+rVV10": -0.86, "optB88-vdW": -0.67, "RPBE": -0.59, "range": "0.27 eV, 38% of their mean size (0.19 eV without RPBE)", "signs": "agree"}, "mean_of_all_copies_eV": {"rev-vdW-DF2": -0.73, "r²SCAN+rVV10": -0.86, "optB88-vdW": -0.67, "RPBE": -0.59}, "in_rev-vdW-DF2": {"copies_by_their_bonds": {"H to 2 Co": 4}, "bonds_to_the_slab_Å": {"H–Co": "1.69 to 1.70"}, "to_the_nearest_other_copy_Å": "4.52", "mean_bader_charge_e": -0.42, "work_function_eV": 4.97, "largest_move_of_a_slab_atom_Å": 0.12, "the_last_copy's_wavenumbers_cm-1": "374 1014 1164", "structure_Å": "H -3.08 9.12 0.87; H -1.84 4.78 0.87; H 5.11 -0.15 0.87; H 3.08 4.78 0.87"}}, {"copies": 6, "per_nm²": 6.6, "each_further_copy_eV": {"rev-vdW-DF2": -0.64, "r²SCAN+rVV10": -0.75, "optB88-vdW": -0.58, "RPBE": -0.52, "range": "0.23 eV, 37% of their mean size (0.17 eV without RPBE)", "signs": "agree"}, "mean_of_all_copies_eV": {"rev-vdW-DF2": -0.7, "r²SCAN+rVV10": -0.82, "optB88-vdW": -0.64, "RPBE": -0.57}, "in_rev-vdW-DF2": {"copies_by_their_bonds": {"H to 2 Co": 6}, "bonds_to_the_slab_Å": {"H–Co": "1.70 to 1.71"}, "to_the_nearest_other_copy_Å": "2.80", "mean_bader_charge_e": -0.41, "work_function_eV": 4.85, "largest_move_of_a_slab_atom_Å": 0.13, "the_last_copy's_wavenumbers_cm-1": "315 999 1138", "structure_Å": "H 1.64 2.31 0.82; H 0.00 6.95 0.82; H -3.11 9.21 0.86; H -1.47 4.57 0.86; H 4.75 0.07 0.86; H 3.11 4.70 0.86"}}, {"copies": 8, "per_nm²": 8.8, "each_further_copy_eV": {"rev-vdW-DF2": -0.61, "r²SCAN+rVV10": -0.73, "optB88-vdW": -0.54, "RPBE": -0.49, "range": "0.24 eV, 41% of their mean size (0.19 eV without RPBE)", "signs": "agree"}, "mean_of_all_copies_eV": {"rev-vdW-DF2": -0.68, "r²SCAN+rVV10": -0.8, "optB88-vdW": -0.62, "RPBE": -0.55}, "in_rev-vdW-DF2": {"copies_by_their_bonds": {"H to 2 Co": 8}, "bonds_to_the_slab_Å": {"H–Co": "1.72"}, "to_the_nearest_other_copy_Å": "2.85", "mean_bader_charge_e": -0.42, "work_function_eV": 4.77, "largest_move_of_a_slab_atom_Å": 0.07, "the_last_copy's_wavenumbers_cm-1": "223 972 1088", "structure_Å": "H 1.72 2.26 0.84; H 0.09 6.89 0.84; H -3.36 9.33 0.84; H -1.73 4.70 0.84; H 1.55 9.33 0.84; H 3.19 4.70 0.84; H 6.65 2.25 0.84; H 5.01 6.89 0.84"}}, {"copies": 12, "per_nm²": 13.2, "each_further_copy_eV": {"rev-vdW-DF2": -0.22, "r²SCAN+rVV10": -0.44, "optB88-vdW": -0.21, "RPBE": -0.09, "range": "0.35 eV, 146% of their mean size (0.23 eV without RPBE)", "signs": "agree"}, "mean_of_all_copies_eV": {"rev-vdW-DF2": -0.53, "r²SCAN+rVV10": -0.68, "optB88-vdW": -0.48, "RPBE": -0.4}, "in_rev-vdW-DF2": {"copies_by_their_bonds": {"H to 1 Co": 8, "H to 1 Al and 2 Co": 4}, "bonds_to_the_slab_Å": {"H–Al": "1.99", "H–Co": "1.53 to 1.73"}, "to_the_nearest_other_copy_Å": "1.92 to 2.84", "mean_bader_charge_e": -0.43, "work_function_eV": 4.58, "largest_move_of_a_slab_atom_Å": 0.1, "the_last_copy_is_bonded": "H to 1 Co", "the_last_copy's_wavenumbers_cm-1": "516 684 1724", "structure_Å": "H 1.43 2.47 0.81; H 3.07 4.78 0.81; H 4.71 7.10 0.81; H 6.34 9.42 0.81; H 1.61 7.55 1.05; H 6.53 0.60 1.05; H 8.17 2.92 1.05; H -0.02 5.23 1.05; H 6.61 4.02 1.05; H -1.59 6.34 1.05; H 3.33 -0.61 1.05; H 4.97 1.70 1.05"}}, {"copies": 14, "per_nm²": 15.4, "each_further_copy_eV": {"rev-vdW-DF2": -0.17, "r²SCAN+rVV10": -0.37, "optB88-vdW": -0.16, "RPBE": -0.03, "range": "0.34 eV, 186% of their mean size (0.21 eV without RPBE)", "signs": "too near zero to tell"}, "mean_of_all_copies_eV": {"rev-vdW-DF2": -0.47, "r²SCAN+rVV10": -0.64, "optB88-vdW": -0.43, "RPBE": -0.34}, "in_rev-vdW-DF2": {"copies_by_their_bonds": {"H to 1 Co": 8, "H to 1 Al and 1 Co": 4, "H to 1 Al and 2 Co": 2}, "bonds_to_the_slab_Å": {"H–Al": "1.89 to 2.01", "H–Co": "1.52 to 1.73"}, "to_the_nearest_other_copy_Å": "1.86 to 2.17", "mean_bader_charge_e": -0.42, "work_function_eV": 4.48, "largest_move_of_a_slab_atom_Å": 0.11, "the_last_copy_is_bonded": "H to 1 Co", "the_last_copy's_wavenumbers_cm-1": "464 735 1800", "structure_Å": "H 3.31 6.35 1.06; H 0.08 1.74 1.02; H 0.31 8.85 1.09; H 4.89 5.24 1.06; H 3.12 9.78 1.06; H 7.90 4.89 0.78; H 10.13 6.70 0.78; H 3.18 2.89 1.05; H 5.07 1.81 1.06; H 1.67 4.03 1.03; H 7.89 2.74 1.09; H 6.52 7.55 1.03; H -1.72 9.85 1.02; H 8.29 -0.57 1.05"}}, {"copies": 16, "per_nm²": 17.6, "each_further_copy_eV": {"rev-vdW-DF2": -0.31, "r²SCAN+rVV10": -0.58, "optB88-vdW": -0.29, "RPBE": -0.2, "range": "0.38 eV, 110% of their mean size (0.29 eV without RPBE)", "signs": "agree"}, "mean_of_all_copies_eV": {"rev-vdW-DF2": -0.45, "r²SCAN+rVV10": -0.63, "optB88-vdW": -0.42, "RPBE": -0.33}, "in_rev-vdW-DF2": {"copies_by_their_bonds": {"H to 1 Co": 16}, "bonds_to_the_slab_Å": {"H–Co": "1.52"}, "to_the_nearest_other_copy_Å": "1.86", "mean_bader_charge_e": -0.4, "work_function_eV": 4.33, "largest_move_of_a_slab_atom_Å": 0.08, "the_last_copy's_wavenumbers_cm-1": "466 749 1789", "structure_Å": "H -0.06 5.26 1.03; H 6.49 0.62 1.03; H 1.70 4.01 1.03; H -1.58 6.33 1.03; H 4.98 1.70 1.03; H 4.98 8.65 1.03; H 4.86 5.26 1.03; H 1.58 0.62 1.03; H 3.22 2.94 1.03; H 6.49 7.57 1.03; H 8.13 2.94 1.03; H 0.06 1.70 1.03; H 6.62 4.01 1.03; H 3.34 6.33 1.03; H 0.06 8.65 1.03; H 1.58 7.57 1.03"}}, {"copies": 18, "per_nm²": 19.7, "each_further_copy_eV": {"rev-vdW-DF2": 0.17, "r²SCAN+rVV10": 0.19, "optB88-vdW": 0.23, "RPBE": 0.34, "range": "0.17 eV, 73% of their mean size (0.06 eV without RPBE)", "signs": "agree"}, "mean_of_all_copies_eV": {"rev-vdW-DF2": -0.38, "r²SCAN+rVV10": -0.54, "optB88-vdW": -0.34, "RPBE": -0.25}, "in_rev-vdW-DF2": {"copies_by_their_bonds": {"H to 1 Al and 1 Co": 12, "H to 1 Co": 4, "H to 2 Co": 1, "H to 1 Al and 2 Co": 1}, "bonds_to_the_slab_Å": {"H–Al": "1.91 to 2.03", "H–Co": "1.52 to 1.65"}, "to_the_nearest_other_copy_Å": "1.84 to 2.00", "mean_bader_charge_e": -0.39, "work_function_eV": 4.24, "largest_move_of_a_slab_atom_Å": 0.14, "the_last_copy_is_bonded": "H to 1 Al and 1 Co", "the_last_copy's_wavenumbers_cm-1": "538 767 1772", "structure_Å": "H 1.74 7.74 1.09; H 0.32 8.97 1.10; H 8.14 2.95 1.01; H -0.18 7.08 0.71; H 5.03 1.73 1.01; H 6.50 7.58 1.01; H 3.38 3.10 1.09; H -0.17 5.04 1.07; H 3.39 6.36 1.01; H 1.47 0.41 1.07; H -0.17 1.34 1.10; H 8.18 -0.75 1.02; H -1.81 5.98 1.10; H 1.96 4.34 1.09; H 1.46 2.44 0.71; H 6.54 3.89 1.02; H 6.56 0.70 1.02; H 4.92 5.34 1.02"}}, {"copies": 20, "per_nm²": 21.9, "each_further_copy_eV": {"rev-vdW-DF2": 0.53, "r²SCAN+rVV10": 0.52, "optB88-vdW": 0.56, "RPBE": 0.68, "range": "0.16 eV, 28% of their mean size (0.04 eV without RPBE)", "signs": "agree"}, "mean_of_all_copies_eV": {"rev-vdW-DF2": -0.29, "r²SCAN+rVV10": -0.43, "optB88-vdW": -0.25, "RPBE": -0.16}, "in_rev-vdW-DF2": {"copies_by_their_bonds": {"H to 1 Al and 1 Co": 15, "H to 1 Al and 2 Co": 3, "H to 1 Co": 1, "H to 1 Al": 1}, "bonds_to_the_slab_Å": {"H–Al": "1.63 to 2.03", "H–Co": "1.51 to 1.65"}, "to_the_nearest_other_copy_Å": "1.78 to 2.00", "mean_bader_charge_e": -0.38, "work_function_eV": 4.5, "largest_move_of_a_slab_atom_Å": 0.34, "the_last_copy_is_bonded": "H to 1 Al and 2 Co", "the_last_copy's_wavenumbers_cm-1": "701 1085 1334", "structure_Å": "H 6.59 3.99 1.00; H -1.63 3.06 1.00; H -0.15 1.38 1.07; H 6.72 0.93 1.09; H 5.15 1.89 1.05; H -0.17 5.19 1.00; H -1.64 6.27 1.01; H 4.95 8.58 0.98; H 1.42 2.42 0.61; H 1.72 4.24 1.15; H 5.08 5.61 1.07; H 1.42 0.47 1.04; H 3.12 2.94 1.20; H 6.55 7.67 0.99; H 3.53 4.58 0.66; H 3.27 1.11 1.97; H 1.34 7.24 1.09; H 3.48 6.55 1.03; H -0.08 8.38 1.06; H 5.09 -0.14 0.64"}}, {"copies": 21, "per_nm²": 23.0, "each_further_copy_eV": {"rev-vdW-DF2": 0.77, "r²SCAN+rVV10": 0.81, "optB88-vdW": 0.73, "RPBE": 0.89, "range": "0.16 eV, 20% of their mean size (0.08 eV without RPBE)", "signs": "agree"}, "mean_of_all_copies_eV": {"rev-vdW-DF2": -0.24, "r²SCAN+rVV10": -0.37, "optB88-vdW": -0.21, "RPBE": -0.11}, "in_rev-vdW-DF2": {"copies_by_their_bonds": {"H to 1 Al and 1 Co": 14, "H to 1 Co": 2, "H to 2 Co": 2, "H to 1 Al": 2, "H to 1 Al and 2 Co": 1}, "bonds_to_the_slab_Å": {"H–Al": "1.62 to 2.02", "H–Co": "1.50 to 1.64"}, "to_the_nearest_other_copy_Å": "1.76 to 2.15", "mean_bader_charge_e": -0.39, "work_function_eV": 4.86, "largest_move_of_a_slab_atom_Å": 0.44, "the_last_copy_is_bonded": "H to 1 Al", "the_last_copy's_wavenumbers_cm-1": "611 665 1662", "structure_Å": "H 6.59 4.01 0.98; H 7.98 2.92 1.02; H -0.11 1.43 1.03; H 6.69 0.87 1.06; H 5.17 1.88 1.04; H -0.12 5.39 1.02; H -1.66 6.23 1.00; H 4.97 8.61 0.97; H 1.56 2.35 0.49; H 1.76 4.20 1.11; H 5.08 5.63 1.06; H 1.40 0.46 1.03; H 3.17 2.97 1.17; H 6.54 7.67 0.98; H 3.53 4.62 0.65; H 3.28 1.11 1.98; H 1.38 7.27 1.06; H 3.49 6.56 1.03; H -0.08 8.36 1.05; H 1.78 9.15 0.63; H -0.03 3.45 2.04"}}], "denser_layers": "The search stopped at our limit of 24 copies a nm². The last rows may lie past any real saturation.", "whether_the_methods_agree_on_further_copies": {"margin_eV": 0.05, "on_each_member's_sign": {"agree": 9, "disagree": 0, "too_close_to_tell": 1}, "on_each_pair's_order": {"agree": 42, "disagree": 0, "too_close_to_tell": 3}}, "run_times": ["a search for a fragment's layers with the learned potential PET-MAD (85 atoms): 1,610 s on 16 vCPUs (AMD EPYC).", "anneals by molecular dynamics, and relaxations with a learned potential, and not DFT, 10 runs (65 to 85 atoms): 84 to 121 s each on one shared H100.", "relaxations with a learned potential, and not DFT, 10 runs (65 to 85 atoms): 1 to 2 s each on one shared H100.", "rev-vdW-DF2 relaxation of a slab in our DFT code, 42 runs (64 to 85 atoms): 17 to 146 s each on 16 vCPUs (AMD EPYC, Intel Xeon).", "rev-vdW-DF2 single point on a slab in our DFT code, with a search for lower electronic states, 12 runs (64 to 85 atoms): 11 to 546 s each on 16 vCPUs (AMD EPYC, Intel Xeon).", "r²SCAN+rVV10 single point on a slab in our DFT code, with a search for lower electronic states, 11 runs (64 to 85 atoms): 62 to 180 s each on 16 vCPUs (AMD EPYC, Intel Xeon).", "optB88-vdW single point on a slab in our DFT code, with a search for lower electronic states, 11 runs (64 to 85 atoms): 23 to 39 s each on 16 vCPUs (AMD EPYC).", "RPBE single point on a slab in our DFT code, with a search for lower electronic states, 11 runs (64 to 85 atoms): 15 to 33 s each on 16 vCPUs (AMD EPYC).", "rev-vdW-DF2 force constants of an adsorbate by finite differences in our DFT code, 10 runs (65 to 85 atoms): 59 to 79 s each on 16 vCPUs (AMD EPYC)."]}